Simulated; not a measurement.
{"material": "amorphous Si₂Tb₂O₇ on monolayer WSe₂", "family": "amorphous insulators on monolayer channels", "design": {"channel": "WSe2", "host": "Si", "guest": "Tb", "share": 0.5, "nitrogen": 0}, "what": "one cell of amorphous Si₂Tb₂O₇", "formula": "Tb20O70Si20", "method": "Quenched from the melt with the learned potential PET-MAD, which also gave the vibrations, and relaxed with its cell in r²SCAN (our DFT code). The gap with vibrations is from one snapshot, so its difference from the gap at rest is noisy. A gap is at Γ. It passes over one filled level for every 20 anions, and up to as many empty ones that are spread over fewer than ten atoms. The optical permittivity is from r²SCAN in VASP.", "check_against_measurements": {"summary": "This method failed its check, against 20 barriers for holes by photoemission on MoS₂ and WS₂ of one or more layers. A change of insulator was 1.31 eV off (root mean square), where 0.5 was allowed and predicting no change gives 1.28. The values were 1.0 eV off, and the worst, one each of TiO₂ and ZnO, 2.5 eV. Three changes of channel on silica were 0.95 eV off, against 0.57. Six conduction edges by internal photoemission were from 0.4 eV too low to 1.4 eV too high. These figures are from before hydrogen was tethered to the anions in the melt. The channel's gap, which the barrier for electrons subtracts, is unchecked, as are the density, the permittivity and the bonds.", "properties": {}}, "known_limit": "Where our DFT code holds a lanthanide's 4f shell in the core, it uses pslibrary's PAW files with an added f projector. That projector was set by agreement with VASP, so a repeat in VASP isn't wholly independent.", "caveats": ["The learned potential treated Tb as Y. DFT has Tb with its 4f shell in the core, so the edges leave out any 4f levels.", "By our own rule, a cell is partly crystallised if its cations' strongest Bragg peak is over half a perfect crystal's. Glassy ones have 0.15 to 0.4 of it, and some lie between.", "The hybrid's gaps of these glasses can miss those of real films by about 2 eV either way. Silica's is 9.9 eV against a measured 8.9 (Afanas'ev and Stesmans, 2000)."], "quench_ps": 13.8, "partly_crystallised": false, "density_g_cm3": 5.335, "optical_permittivity_zz": 3.017, "gap_ev": {"r2scan": 4.593, "hse06": 5.627, "dielectric_dependent_pbe0": 7.128, "dielectric_dependent_pbe0_with_vibrations": 6.891}, "cations": {"Si": {"anions_around": 4.0, "median_bond_angstrom": 1.625}, "Tb": {"anions_around": 6.75, "median_bond_angstrom": 2.335}}, "largest_force_left_ev_angstrom": 0.016, "structure_from_learned_potential": {"lattice_angstrom": [[11.593, 0.0, 0.0], [0.0, 11.593, 0.0], [0.0, 0.0, 11.593]], "sites_fractional": [["O", 0.8138, 0.2042, 0.3143], ["Si", 0.9941, 0.8661, 0.7071], ["O", 0.6835, 0.209, 0.7783], ["O", 0.8952, 0.3735, 0.8316], ["Si", 0.4852, 0.7572, 0.7458], ["O", 0.7973, 0.5497, 0.7472], ["Si", 0.4851, 0.7886, 0.0825], ["O", 0.0576, 0.8627, 0.8324], ["O", 0.342, 0.5309, 0.0408], ["Tb", 0.4234, 0.5263, 0.6355], ["O", 0.5429, 0.6904, 0.3715], ["Tb", 0.1251, 0.5722, 0.3034], ["O", 0.1536, 0.2315, 0.9121], ["Tb", 0.0673, 0.8979, 0.43], ["O", 0.5594, 0.6547, 0.798], ["O", 0.1446, 0.2731, 0.4554], ["O", 0.9517, 0.314, 0.0413], ["Tb", 0.6649, 0.3617, 0.1238], ["Si", 0.0912, 0.1713, 0.5431], ["O", 0.0713, 0.0849, 0.0698], ["O", 0.6112, 0.3028, 0.3011], ["Si", 0.6931, 0.2265, 0.3853], ["Si", 0.6963, 0.911, 0.007], ["O", 0.5302, 0.8259, 0.2066], ["Tb", 0.9783, 0.6191, 0.5585], ["O", 0.732, 0.7086, 0.2419], ["O", 0.256, 0.0029, 0.7874], ["O", 0.0828, 0.4802, 0.4718], ["Si", 0.248, 0.5454, 0.937], ["Tb", 0.1782, 0.3582, 0.7787], ["O", 0.8733, 0.4623, 0.5169], ["O", 0.5684, 0.8433, 0.6647], ["Tb", 0.8256, 0.1335, 0.6602], ["O", 0.7104, 0.0135, 0.9077], ["O", 0.6181, 0.5977, 0.5618], ["Tb", 0.3195, 0.1204, 0.6419], ["O", 0.4726, 0.994, 0.5187], ["Tb", 0.7157, 0.4419, 0.6134], ["O", 0.6908, 0.0105, 0.6103], ["Tb", 0.2324, 0.8121, 0.7652], ["O", 0.1394, 0.8721, 0.0667], ["Si", 0.8002, 0.6191, 0.3287], ["Tb", 0.4203, 0.3453, 0.3198], ["O", 0.7668, 0.4971, 0.074], ["O", 0.3074, 0.5039, 0.8174], ["O", 0.2162, 0.6878, 0.9317], ["O", 0.7385, 0.9601, 0.128], ["Tb", 0.0805, 0.066, 0.8614], ["Tb", 0.1364, 0.2727, 0.0905], ["O", 0.4223, 0.2017, 0.4584], ["O", 0.5485, 0.8889, 0.0039], ["O", 0.4245, 0.047, 0.2922], ["O", 0.6756, 0.8786, 0.3765], ["Si", 0.8859, 0.2712, 0.9277], ["O", 0.3772, 0.7105, 0.6653], ["O", 0.5477, 0.4076, 0.6901], ["O", 0.2667, 0.4472, 0.3644], ["O", 0.5467, 0.1655, 0.9536], ["O", 0.7542, 0.2406, 0.9851], ["O", 0.2983, 0.2229, 0.2086], ["O", 0.4886, 0.0568, 0.7271], ["O", 0.6973, 0.5224, 0.3584], ["O", 0.9135, 0.5604, 0.2737], ["Si", 0.9201, 0.5132, 0.8061], ["O", 0.1514, 0.6589, 0.1427], ["O", 0.9969, 0.945, 0.2444], ["Si", 0.322, 0.0832, 0.2014], ["Tb", 0.7115, 0.6193, 0.9192], ["Si", 0.5575, 0.9817, 0.634], ["O", 0.2062, 0.0084, 0.243], ["O", 0.48, 0.4794, 0.444], ["O", 0.9185, 0.5877, 0.9229], ["O", 0.7226, 0.2683, 0.5149], ["O", 0.9119, 0.1586, 0.8519], ["O", 0.3463, 0.7867, 0.0836], ["Si", 0.0983, 0.9775, 0.1538], ["Tb", 0.7587, 0.8314, 0.5467], ["Si", 0.6767, 0.1486, 0.904], ["Tb", 0.5018, 0.3125, 0.8316], ["O", 0.4126, 0.8368, 0.8357], ["O", 0.9552, 0.1936, 0.5263], ["O", 0.3456, 0.0487, 0.0705], ["O", 0.8942, 0.7747, 0.6701], ["O", 0.3454, 0.2513, 0.7675], ["O", 0.1024, 0.8286, 0.6203], ["O", 0.267, 0.4143, 0.5962], ["O", 0.8299, 0.6864, 0.4472], ["O", 0.1585, 0.0546, 0.5098], ["Si", 0.1984, 0.4031, 0.4776], ["Si", 0.4856, 0.0865, 0.411], ["Si", 0.583, 0.5708, 0.4296], ["Tb", 0.956, 0.5034, 0.0875], ["O", 0.6248, 0.1015, 0.3869], ["O", 0.0592, 0.3994, 0.2257], ["O", 0.1412, 0.4616, 0.9684], ["O", 0.0336, 0.5195, 0.7259], ["O", 0.5011, 0.4574, 0.1785], ["O", 0.955, 0.0001, 0.6957], ["Si", 0.2107, 0.7528, 0.0622], ["Si", 0.6223, 0.7795, 0.2976], ["O", 0.7462, 0.7914, 0.9633], ["O", 0.1332, 0.1998, 0.6736], ["Si", 0.4788, 0.5246, 0.0591], ["Tb", 0.9454, 0.348, 0.3957], ["Tb", 0.4178, 0.0159, 0.9069], ["Tb", 0.8118, 0.9989, 0.2941], ["O", 0.0814, 0.7116, 0.4157], ["O", 0.8893, 0.9369, 0.4582], ["O", 0.5533, 0.4469, 0.968], ["O", 0.5321, 0.6574, 0.0508]]}, "structure_after_r2scan": {"lattice_angstrom": [[11.401, -0.382, 0.328], [-0.382, 11.394, 0.139], [0.328, 0.139, 11.67]], "sites_fractional": [["O", 0.814, 0.2023, 0.2916], ["Si", 0.989, 0.8643, 0.7066], ["O", 0.7323, 0.2074, 0.7391], ["O", 0.9402, 0.3806, 0.8418], ["Si", 0.4799, 0.7466, 0.7535], ["O", 0.7946, 0.5263, 0.7698], ["Si", 0.4733, 0.7862, 0.1014], ["O", 0.0526, 0.8568, 0.8284], ["O", 0.3203, 0.5221, 0.0634], ["Tb", 0.4341, 0.5057, 0.6609], ["O", 0.5476, 0.6585, 0.3916], ["Tb", 0.1438, 0.5805, 0.2954], ["O", 0.2096, 0.2502, 0.9128], ["Tb", 0.0718, 0.9089, 0.4227], ["O", 0.5544, 0.6485, 0.8053], ["O", 0.2154, 0.2925, 0.4738], ["O", 0.9415, 0.3133, 0.057], ["Tb", 0.6476, 0.3525, 0.1088], ["Si", 0.1162, 0.1896, 0.5309], ["O", 0.0762, 0.0897, 0.07], ["O", 0.6029, 0.293, 0.2912], ["Si", 0.6907, 0.2199, 0.365], ["Si", 0.6889, 0.9227, 0.9993], ["O", 0.519, 0.8028, 0.2271], ["Tb", 0.9851, 0.6244, 0.5556], ["O", 0.7312, 0.6977, 0.2429], ["O", 0.264, 0.0046, 0.7866], ["O", 0.0799, 0.4746, 0.4587], ["Si", 0.243, 0.5447, 0.9501], ["Tb", 0.1558, 0.3717, 0.7699], ["O", 0.8711, 0.4636, 0.5395], ["O", 0.565, 0.8351, 0.6629], ["Tb", 0.8459, 0.111, 0.6043], ["O", 0.6854, 0.0259, 0.8958], ["O", 0.632, 0.5772, 0.5793], ["Tb", 0.3266, 0.1338, 0.6326], ["O", 0.4671, 0.9641, 0.5052], ["Tb", 0.7137, 0.3998, 0.6471], ["O", 0.6868, 0.0032, 0.5838], ["Tb", 0.2293, 0.8079, 0.7563], ["O", 0.1402, 0.8814, 0.0502], ["Si", 0.8053, 0.6181, 0.3299], ["Tb", 0.4072, 0.3364, 0.3393], ["O", 0.7582, 0.4981, 0.077], ["O", 0.312, 0.4948, 0.8399], ["O", 0.2229, 0.6886, 0.934], ["O", 0.7386, 0.973, 0.1146], ["Tb", 0.0894, 0.0597, 0.8664], ["Tb", 0.135, 0.283, 0.0928], ["O", 0.4326, 0.1793, 0.4597], ["O", 0.5383, 0.893, 0.0221], ["O", 0.4174, 0.0388, 0.2849], ["O", 0.6756, 0.8626, 0.3772], ["Si", 0.8953, 0.2739, 0.9357], ["O", 0.373, 0.6939, 0.6787], ["O", 0.5494, 0.3984, 0.7506], ["O", 0.2912, 0.4883, 0.3748], ["O", 0.5416, 0.1851, 0.9053], ["O", 0.7485, 0.255, 0.9563], ["O", 0.2966, 0.2219, 0.2105], ["O", 0.4884, 0.0548, 0.7063], ["O", 0.7096, 0.5071, 0.3704], ["O", 0.9181, 0.5563, 0.2778], ["Si", 0.9266, 0.5247, 0.8149], ["O", 0.1131, 0.6631, 0.1297], ["O", 0.9868, 0.932, 0.2373], ["Si", 0.3215, 0.0832, 0.196], ["Tb", 0.7057, 0.6189, 0.9227], ["Si", 0.5509, 0.9712, 0.6175], ["O", 0.1997, 0.9993, 0.238], ["O", 0.4957, 0.438, 0.4776], ["O", 0.9183, 0.6033, 0.9268], ["O", 0.7327, 0.2645, 0.488], ["O", 0.9383, 0.1594, 0.8794], ["O", 0.3305, 0.782, 0.1062], ["Si", 0.0941, 0.9753, 0.1475], ["Tb", 0.7489, 0.8152, 0.5508], ["Si", 0.678, 0.1666, 0.8653], ["Tb", 0.4185, 0.3225, 0.8731], ["O", 0.4106, 0.8304, 0.8403], ["O", 0.9884, 0.2123, 0.4872], ["O", 0.3549, 0.0585, 0.065], ["O", 0.8849, 0.7695, 0.6713], ["O", 0.3413, 0.3, 0.7085], ["O", 0.0989, 0.8344, 0.6138], ["O", 0.2424, 0.4763, 0.6093], ["O", 0.8407, 0.6938, 0.4391], ["O", 0.1732, 0.0676, 0.5012], ["Si", 0.2098, 0.4371, 0.4853], ["Si", 0.4829, 0.0648, 0.4015], ["Si", 0.5961, 0.5427, 0.4523], ["Tb", 0.9561, 0.5123, 0.0897], ["O", 0.625, 0.0859, 0.3699], ["O", 0.071, 0.4073, 0.225], ["O", 0.1233, 0.4652, 0.9733], ["O", 0.0409, 0.5541, 0.7286], ["O", 0.4879, 0.4581, 0.1976], ["O", 0.9544, 0.9995, 0.702], ["Si", 0.1987, 0.7563, 0.058], ["Si", 0.6178, 0.7574, 0.3071], ["O", 0.735, 0.8044, 0.9511], ["O", 0.121, 0.2034, 0.67], ["Si", 0.4619, 0.5226, 0.0805], ["Tb", 0.921, 0.3676, 0.3892], ["Tb", 0.4296, 0.0094, 0.8995], ["Tb", 0.8063, 0.996, 0.2845], ["O", 0.0946, 0.7208, 0.4072], ["O", 0.8886, 0.9578, 0.4668], ["O", 0.5313, 0.4466, 0.9862], ["O", 0.5165, 0.6587, 0.0592]]}, "run_times": ["r²SCAN and HSE06 on the channel in our DFT code, 2 runs (3 to 12 atoms): 24 to 45 s each on 16 vCPUs (AMD EPYC, Intel Xeon).", "melt, quench and vibrations of the glass with PET-MAD, 6 runs (110 atoms): 1,655 to 3,302 s each on 4 vCPUs (AMD EPYC).", "r²SCAN relaxation of the glass in our DFT code, 6 runs (110 atoms): 213 to 869 s each on 16 vCPUs (AMD EPYC, Intel Xeon).", "levels of the glass in our DFT code, once with HSE06 and twice with dielectric-dependent PBE0, 6 runs (110 atoms): 219 to 631 s each on 16 vCPUs (AMD EPYC, Intel Xeon).", "melt and quench of the film with PET-MAD, 16 runs (133 atoms): 853 to 1,870 s each on 4 vCPUs (AMD EPYC, Intel Xeon).", "relaxation of the sheet on the film with PET-MAD and D3, 16 runs (169 atoms): 360 to 782 s each on 4 vCPUs (AMD EPYC).", "r²SCAN+rVV10 relaxation of the stack in our DFT code, 16 runs (169 atoms): 88 to 264 s each on 16 vCPUs (AMD EPYC, Intel Xeon)."]}